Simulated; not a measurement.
{"formula": "CsRb2Mg2Cl7", "space_group": "I4/mmm", "property": "refractive index and optical absorption", "method": {"name": "r²SCAN+rVV10 by independent particles, moved to HSE06's gap, without excitons, local fields, phonons or spin–orbit coupling", "program": "dft", "known_error": "In our tests on 54 crystals with direct gaps over 1.2 eV, it missed the refractive index measured below the gap by 3% on average, while Abbe numbers were about a quarter too high, and absorption near the edge was often only half the measured."}, "notes": ["The onsets rest on HSE06's gap, which is too narrow in such halides, and leave out excitons, which lower a real edge and so take back part of that error. In our tests on five, that gap lay from 1.5 eV under the measured edge of absorption to 0.3 above it.", "The remaining notes are on the crystal's structure and ground state.", "The gap of a halide in r²SCAN+rVV10 is typically 25 to 35% too narrow, by our tests."], "values": {"refractive_index_at_long_wavelengths": 1.67, "electronic_permittivity": 2.78, "refractive_index_at_589_nm": 1.69, "birefringence_at_long_wavelengths": 0.001, "birefringence_at_589_nm": 0.002, "abbe_number": 51, "onset_of_direct_absorption_at_1_per_μm_eV": 6.34, "onset_above_band_gap_eV": 0.26, "onset_of_direct_absorption_at_10_per_μm_eV": 7.24, "direct_absorption_at_589_nm_per_μm": 0, "efficiency_of_an_ideal_solar_cell_0.5_μm_thick_by_direct_absorption_percent": 0.0}, "structure": {"cell": {"a": 4.997, "c": 26.132}, "sites": [["Cs", "2a", 0, 0, 0], ["Rb", "4e", 0, 0, 0.1833], ["Mg", "4e", 0, 0, 0.4016], ["Cl", "2b", 0, 0, 0.5], ["Cl", "4e", 0, 0, 0.3071], ["Cl", "8g", 0, 0.5, 0.0967]], "relaxed_in": "r²SCAN+rVV10", "starting_structure": "a calculated one from the Alexandria database"}, "ground_state": {"method": "r²SCAN+rVV10", "program": "dft", "energy_above_hull_meV_per_atom": 5, "magnetic_order": "none"}, "notes_on_the_results": {"notes": ["Every transition is moved up by 0.62 eV, which makes the least direct gap 6.32 eV, as in HSE06. The band gap in HSE06 is 6.08 eV, and without phonons nothing is absorbed between the two.", "The transition across r²SCAN+rVV10's least direct gap, at Γ, is allowed: its Kane energy 2|p|²/m is 4.32 eV, as a mean over polarisations (6.5 across c and 0.00 along c). That is summed over the 2 transitions within about 0.03 eV of the lowest. Another strong transition lies only 0.04 eV higher, and isn't counted.", "The polarisations' onsets lie close together: their spread, from where one reaches 1 per μm to where all do, is 0.03 eV.", "Up to 13 eV, the mean ε₂, smoothed by 0.1 eV, has a peak of 4.8 at 9.9 eV."]}, "run_times": {"this_property": ["HSE06 single point with band energies (12 atoms, 25 k-points, bands at 5 k-points): 19 s on 16 vCPUs (Intel Xeon).", "r²SCAN+rVV10 single point with independent-particle optics (12 atoms, 64 k-points, 112 bands, k·p interpolation between the k-points): 27 s on 4 vCPUs (AMD EPYC).", "r²SCAN+rVV10 single point with independent-particle optics (12 atoms, 64 k-points, 1 k-point for the optics, 37 empty bands): 20 s on 4 vCPUs (AMD EPYC).", "Together these used 8.2 vCPU-minutes."]}}